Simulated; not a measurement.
{"material": "amorphous Ti₆₆Ga₃₄ oxide", "family": "optical oxide films and glasses", "design": {"base": "Ti", "second": "Ga", "second_percent": 34, "third": null, "third_percent": 0, "fourth": null, "fourth_percent": 0}, "nominal_atomic_percent": {"Ga": 12.01, "O": 64.66, "Ti": 23.32}, "method": "One cell of this glass, which learned potentials quenched from the melt and DFT then relaxed. One cell's values scatter about the glass's. Springs kept the hot anions from pairing. So fast a quench leaves more disorder than a real glass has, and the composition may really crystallise or unmix. VASP then calculated the cells in r²SCAN+rVV10 at one k-point, without spin. A cell counts as relaxed if no force is over 0.15 eV/Å. A learned potential proposes how the ions follow a strain or a field, and directions in which it slides are pinned. That can leave one cell's modulus a fifth too high. The moduli are Voigt's averages, an upper bound. Neighbours are counted within 1.32 times the cation's usual distance to its three nearest anions, and their means are over the cations. The mean bond length averages each kind of bond's median. The formation energy is from the elements' crystals and molecules, whose runs had their own cutoff and k-meshes, with no correction. The electrons' responses are plain r²SCAN's. The spectrum is of independent electrons on a finer mesh, with the empty bands raised by HSE06's shift. Tauc's line is fitted where α is 30,000 to 200,000 per cm, and no gap is given where it ends well below the cells' lowest transitions. The index is at 633 nm, from ε∞ in a finite field, with that spectrum's dispersion.", "check_against_measurements": {"summary": "Against measurements on dense films and bulk glasses of oxides and oxynitrides, this method's mean error, and its root-mean-square error in a change, were: density 1% low and 5% (45 cases); Young's modulus 18% low and 21% (29 cases); index 1% high and 3% (34 cases); dielectric constant κ 3% low and 37% (76 cases); Tauc gap 13% low and 23% (31 cases, and 1 with no value). Over amorphous materials of all sorts, they were 1% high and 2% for 50 bond lengths, and 1% high and 13% for 53 coordination numbers. No formation energy or thermal conductivity was compared.", "properties": {"density": {"bar": "met", "least_change_taken_as_resolved": "12%"}, "Young's modulus": {"bar": "missed, with an error in a change of 21% (23% among films), against a bar of 11% and 64% for predicting no change", "least_change_taken_as_resolved": "26%"}, "refractive index": {"bar": "missed, with an error in a change of 4.1% among films, against a bar of 3.5% and 19% for predicting no change", "least_change_taken_as_resolved": "7%"}, "dielectric constant κ": {"bar": "missed, with an error in a change of 37% (45% among films), against a bar of 15% and 90% for predicting no change", "least_change_taken_as_resolved": "57%"}, "Tauc gap": {"bar": "missed, with an error in a change of 23%, against a bar of 9% and 39% for predicting no change", "least_change_taken_as_resolved": "26%"}, "mean bond length": {"bar": "missed, with an error in a change of 2.7% among films, against a bar of 2% and 22% for predicting no change", "least_change_taken_as_resolved": "4%"}, "mean coordination number": {"bar": "missed, with an error in a change of 13% (15% among films), against a bar of 10% and 69% for predicting no change", "least_change_taken_as_resolved": "17%"}}}, "atoms_in_the_cell": {"Ga": 12, "O": 64, "Ti": 23}, "density_g_per_cm3": 4.383, "youngs_modulus_gpa": 121.706, "mean_coordination": 5.543, "mean_bond_length_angstrom": 1.944, "formation_energy_ev_per_atom": -2.89, "bulk_modulus_gpa": 108.952, "shear_modulus_gpa": 46.317, "failures": [], "structure_from_the_learned_potential": {"cubic_cell_side_angstrom": 10.396, "positions_angstrom": {"Ga": [[3.079, 10.39, 8.536], [8.686, 8.223, 5.221], [1.237, 7.017, 5.659], [1.593, 3.09, 9.451], [0.046, 3.595, 2.012], [6.697, 6.526, 4.222], [4.23, 10.258, 1.298], [9.968, 6.456, 1.348], [9.291, 2.138, 4.866], [2.064, 8.475, 2.323], [6.306, 9.009, 6.614], [7.108, 4.891, 1.346]], "O": [[8.947, 8.111, 0.924], [10.071, 8.377, 8.403], [2.05, 6.99, 7.356], [8.236, 9.672, 6.503], [0.195, 2.292, 3.34], [8.732, 6.359, 4.518], [5.11, 2.834, 0.223], [6.136, 0.037, 7.848], [2.077, 1.194, 9.574], [4.52, 8.01, 6.239], [3.473, 6.209, 9.491], [5.986, 0.202, 1.961], [4.669, 0.323, 9.926], [3.998, 8.745, 8.668], [4.407, 6.545, 3.762], [5.585, 2.63, 5.865], [6.702, 4.977, 9.888], [6.083, 4.864, 4.866], [8.324, 3.74, 4.342], [2.953, 3.981, 0.06], [7.643, 1.389, 3.987], [5.245, 5.809, 7.876], [8.347, 2.004, 6.497], [5.94, 8.336, 3.589], [7.052, 7.524, 5.797], [6.33, 3.548, 2.376], [3.417, 4.087, 2.946], [10.352, 3.603, 5.747], [1.132, 5.132, 1.977], [1.525, 5.394, 4.752], [7.151, 2.104, 8.934], [8.413, 9.284, 3.588], [0.056, 8.431, 5.633], [9.023, 4.835, 1.505], [6.854, 6.426, 2.351], [3.975, 1.128, 7.322], [4.807, 3.459, 8.242], [0.309, 7.693, 2.625], [1.828, 3.142, 7.64], [2.9, 6.821, 1.745], [3.542, 4.696, 6.105], [2.379, 7.757, 4.291], [1.033, 10.126, 2.833], [6.619, 7.86, 8.38], [3.859, 8.98, 2.599], [3.128, 1.414, 1.812], [8.853, 6.23, 9.167], [1.732, 9.856, 7.395], [2.558, 2.319, 5.058], [5.424, 8.296, 0.588], [4.948, 5.467, 1.095], [9.668, 0.433, 8.466], [10.072, 10.358, 0.786], [4.961, 1.94, 3.618], [0.174, 0.71, 5.445], [7.643, 4.922, 7.026], [0.871, 4.894, 9.346], [3.01, 10.308, 4.758], [10.21, 5.992, 6.767], [7.602, 9.887, 9.839], [0.601, 2.555, 0.596], [5.496, 10.177, 5.145], [2.355, 9.536, 0.673], [0.806, 7.043, 10.396]], "Ti": [[3.78, 7.178, 7.806], [9.279, 9.352, 9.806], [2.128, 5.72, 0.276], [6.633, 10.261, 3.533], [5.046, 7.121, 1.972], [0.062, 9.776, 7.047], [9.69, 9.191, 2.281], [1.811, 3.742, 6.019], [6.565, 3.057, 4.172], [1.497, 0.782, 0.894], [5.423, 1.872, 8.981], [1.485, 0.926, 4.25], [5.204, 4.402, 6.509], [7.202, 6.014, 8.431], [4.213, 1.281, 5.541], [4.44, 2.866, 2.08], [4.146, 8.546, 4.486], [8.979, 4.95, 5.714], [5.915, 9.164, 9.468], [0.132, 6.433, 8.559], [4.693, 4.672, 9.747], [7.962, 0.886, 7.74], [2.724, 5.693, 3.374]]}}, "structure_relaxed_by_dft": {"cubic_cell_side_angstrom": 10.391, "positions_angstrom": {"Ga": [[3.076, 10.389, 8.554], [8.683, 8.222, 5.228], [1.229, 7.01, 5.658], [1.571, 3.088, 9.432], [0.018, 3.596, 2.013], [6.718, 6.524, 4.217], [4.215, 10.245, 1.3], [9.945, 6.454, 1.341], [9.308, 2.131, 4.85], [2.063, 8.46, 2.323], [6.305, 9.008, 6.616], [7.074, 4.876, 1.328]], "O": [[8.94, 8.11, 0.922], [10.064, 8.384, 8.412], [2.039, 6.982, 7.364], [8.233, 9.675, 6.513], [0.213, 2.277, 3.329], [8.743, 6.359, 4.496], [5.082, 2.828, 0.217], [6.141, 0.042, 7.86], [2.074, 1.203, 9.592], [4.512, 8.001, 6.241], [3.481, 6.205, 9.491], [5.981, 0.209, 1.961], [4.668, 0.326, 9.921], [4.003, 8.741, 8.662], [4.409, 6.547, 3.755], [5.594, 2.635, 5.874], [6.696, 4.969, 9.849], [6.078, 4.854, 4.842], [8.337, 3.741, 4.327], [2.933, 3.987, 0.052], [7.651, 1.388, 3.986], [5.249, 5.816, 7.856], [8.351, 2.022, 6.487], [5.942, 8.332, 3.596], [7.055, 7.506, 5.815], [6.336, 3.515, 2.37], [3.433, 4.087, 2.938], [10.358, 3.604, 5.742], [1.117, 5.131, 1.979], [1.515, 5.381, 4.744], [7.14, 2.112, 8.923], [8.407, 9.277, 3.591], [0.061, 8.441, 5.637], [8.998, 4.825, 1.485], [6.85, 6.419, 2.342], [3.977, 1.129, 7.321], [4.802, 3.469, 8.234], [0.307, 7.685, 2.62], [1.844, 3.133, 7.624], [2.911, 6.805, 1.739], [3.544, 4.714, 6.097], [2.375, 7.741, 4.289], [1.033, 10.105, 2.843], [6.621, 7.862, 8.385], [3.857, 8.967, 2.609], [3.124, 1.41, 1.841], [8.846, 6.234, 9.159], [1.737, 9.853, 7.406], [2.571, 2.319, 5.056], [5.395, 8.298, 0.596], [4.969, 5.444, 1.091], [9.656, 0.443, 8.462], [10.058, 10.361, 0.801], [4.974, 1.934, 3.638], [0.19, 0.714, 5.454], [7.626, 4.911, 6.997], [0.858, 4.894, 9.342], [3.015, 10.303, 4.764], [10.195, 6.004, 6.754], [7.588, 9.888, 9.87], [0.591, 2.546, 0.598], [5.5, 10.17, 5.155], [2.35, 9.545, 0.671], [0.806, 7.036, 10.387]], "Ti": [[3.776, 7.17, 7.815], [9.271, 9.368, 9.804], [2.122, 5.701, 0.286], [6.626, 10.265, 3.536], [5.044, 7.115, 1.976], [0.068, 9.781, 7.045], [9.684, 9.186, 2.285], [1.822, 3.748, 6.009], [6.566, 3.051, 4.178], [1.476, 0.8, 0.922], [5.411, 1.868, 8.958], [1.504, 0.92, 4.254], [5.208, 4.409, 6.502], [7.212, 6.014, 8.401], [4.22, 1.284, 5.534], [4.448, 2.856, 2.07], [4.149, 8.525, 4.491], [8.982, 4.943, 5.696], [5.921, 9.164, 9.481], [0.137, 6.444, 8.554], [4.692, 4.686, 9.728], [7.962, 0.907, 7.728], [2.721, 5.681, 3.373]]}}, "run_times": ["melt and quench on the learned potential PET-MAD-S 1.6 (with VASP's single points, to correct its pressure), 6 runs (99 to 102 atoms): 6,420 to 7,849 s each on 4 vCPUs (AMD EPYC).", "r²SCAN+rVV10 relaxation in VASP, 6 runs (99 to 102 atoms): 521 to 1,984 s each on 16 vCPUs (AMD EPYC, Intel Xeon).", "r²SCAN response to a field in VASP, 4 runs (99 to 102 atoms): 1,082 to 2,338 s each on 16 vCPUs (AMD EPYC, Intel Xeon).", "r²SCAN+rVV10 force constants in VASP, 4 runs (99 to 102 atoms): 1,449 to 1,934 s each on 16 vCPUs (AMD EPYC).", "r²SCAN+rVV10 elastic constants in VASP, 6 runs (99 to 102 atoms): 1,575 to 4,226 s each on 16 vCPUs (AMD EPYC).", "HSE06 levels in VASP, 4 runs (99 to 102 atoms): 199 to 233 s each on 16 vCPUs (AMD EPYC, Intel Xeon).", "r²SCAN optical spectrum in VASP, 4 runs (99 to 102 atoms): 656 to 1,085 s each on 16 vCPUs (AMD EPYC, Intel Xeon)."]}